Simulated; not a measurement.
{"formula": "BaSnO3", "space_group": "Pm-3m", "property": "core-level shift in X-ray photoemission", "of": {"line": "Sn 3d", "reference": "white tin, in space group 141"}, "method": {"name": "r²SCAN without spin–orbit coupling, with a core electron taken out of one atom in a supercell of 80 atoms, and the valence electrons relaxed (ΔSCF). Our own script subtracts the reference crystal's result", "program": "VASP 6.6.1, with our DFT code and pydefect 0.10.1 for a charged supercell's images", "known_error": "In our tests on 16 lines of oxides with a gap, 11 shifts were 0.4 to 1.5 eV above the measured ones, by 1.1 on average, and the others, which were Ti's and those of the narrow-gap Bi₂O₂Se, were up to 0.8 below them."}, "notes": ["The hole leaves the supercell charged. The screening part includes a correction of +0.46 eV for its periodic images, with the electrons' permittivity of 4.3 that our DFT code gives in r²SCAN.", "Counted from the valence band's top, as the known error's measurements of such crystals are too, a shift tells as much of that top as of the atom's charge. Counted from the Fermi level, as most spectra are, the line would lie higher by up to that top's real distance from the conduction band. The top is r²SCAN's, whose error differs between kinds of state, so a small shift between two crystals with unlike tops may be the functional's.", "A positive shift is a higher binding energy than the reference's. The initial-state part is from the level's depth in the ground state, and the screening part is positive where the hole is screened less well than in the reference. Satellites, vibrations and surfaces are left out.", "The level's depth is from the crystal's own cell, and the screening part from two runs of the supercell with the same settings, with the hole and without. There the hole's atom is a species of its own, and the others may have softer PAW files.", "The reference was calculated at its measured structure.", "The remaining notes are on the crystal's structure and ground state.", "The gap of an oxide of Zn, Cd, In or tetravalent Sn in r²SCAN is often half the real one."], "structure": {"cell": {"a": 4.131}, "sites": [["Ba", "1a", 0, 0, 0], ["Sn", "1b", 0.5, 0.5, 0.5], ["O", "3c", 0, 0.5, 0.5]], "relaxed_in": "r²SCAN", "starting_structure": "a measured one from the Crystallography Open Database"}, "values": {"binding_energy_from_the_valence_band_top_eV": 484.47, "binding_energy_shift_eV": -0.43, "initial_state_part_eV": -2.11, "screening_part_eV": 1.68, "counted_from": "the valence band's top", "reference_counted_from": "the Fermi level"}, "ground_state": {"method": "r²SCAN", "program": "our DFT code", "energy_above_hull_meV_per_atom": 0, "magnetic_order": "none"}, "run_times": {"this_property": ["Our DFT code, r²SCAN DFPT permittivity and Born charges with their ground state (5 atoms, 256 k-points, 256-point k-mesh for the density and further k-points of its own for the field's response): 13 s on 4 vCPUs (AMD EPYC).", "pydefect, image-charge correction: 2 s on 4 vCPUs (AMD EPYC).", "Its runs, timed or not, include those on its reference."]}}